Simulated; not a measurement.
{"formula": "Li5TaO5", "space_group": "C2/c", "property": "electric field gradients and quadrupole couplings", "method": {"name": "r²SCAN", "program": "dft", "known_error": "In our tests on 74 crystals, 83 quadrupole couplings of various elements lay typically 10% from the measured ones, and within 25% four times in five, though small ones can be far off."}, "notes": ["The gradients are for atoms at rest. Vzz is the tensor's principal value of largest size. A coupling is the size of eQVzz/h, for the isotope's tabulated quadrupole moment Q (Stone, IAEA, INDC(NDS)-0833, 2021). A site's number counts its element's sites in the structure's order.", "Spin–orbit coupling is left out, which can move the gradients at and beside Ta. In our tests it moved some heavy elements' by next to nothing, and Bi's in Bi₂Se₃ by over half.", "The remaining notes are on the crystal's structure and ground state.", "In a wide-gap oxide of Ti, V, Nb, Ta, Mo or W, the gap in r²SCAN is typically 0 to 15% below the measured edge of absorption, by our tests."], "caution": "Some of these results are doubtful; see the notes after them.", "structure": {"cell": {"a": 5.664, "b": 9.209, "c": 8.971, "beta": 104.5}, "sites": [["Li", "4e", 0, 0.1703, 0.25], ["Li", "8f", 0.1243, 0.3256, 0.0601], ["Li", "8f", 0.1583, 0.1148, 0.5415], ["Ta", "4e", 0, 0.5875, 0.25], ["O", "4e", 0, 0.3855, 0.25], ["O", "8f", 0.1586, 0.3312, 0.6061], ["O", "8f", 0.1871, 0.1127, 0.0883]], "relaxed_in": "r²SCAN", "starting_structure": "a calculated one from the Materials Project"}, "values": {"sites": {"Li1": {"Vzz_1e21_V_per_m2": 0.139, "asymmetry": 0.85, "Vzz_axis": "along b (towards a neighbouring O)", "isotope": "7Li", "quadrupole_coupling_size_MHz": 0.135, "highest_NQR_line_MHz": 0.075}, "Li2": {"Vzz_1e21_V_per_m2": 0.094, "asymmetry": 0.84, "Vzz_axis": "at 57° to its shortest bond (to O)", "isotope": "7Li", "quadrupole_coupling_size_MHz": 0.091, "highest_NQR_line_MHz": 0.051}, "Li3": {"Vzz_1e21_V_per_m2": -0.113, "asymmetry": 0.68, "Vzz_axis": "at 63° to its shortest bond (to O)", "isotope": "7Li", "quadrupole_coupling_size_MHz": 0.109, "highest_NQR_line_MHz": 0.059}, "Ta": {"Vzz_1e21_V_per_m2": 26.4, "asymmetry": 0.15, "isotope": "181Ta", "quadrupole_coupling_size_MHz": 2023, "highest_NQR_line_MHz": 432}, "O1": {"Vzz_1e21_V_per_m2": 0.79, "asymmetry": 0.83, "isotope": "17O", "quadrupole_coupling_size_MHz": 0.488, "highest_NQR_line_MHz": 0.133}, "O2": {"Vzz_1e21_V_per_m2": 2.2, "asymmetry": 0.75, "isotope": "17O", "quadrupole_coupling_size_MHz": 1.36, "highest_NQR_line_MHz": 0.376}, "O3": {"Vzz_1e21_V_per_m2": 1.16, "asymmetry": 0.62, "isotope": "17O", "quadrupole_coupling_size_MHz": 0.715, "highest_NQR_line_MHz": 0.201}}}, "ground_state": {"method": "r²SCAN", "program": "dft", "energy_above_hull_meV_per_atom": 42, "magnetic_order": "none"}, "notes_on_the_results": {"notes": ["Where the asymmetry is near 1, Vzz's sign and axis say little.", "The remaining notes are on the crystal's structure and ground state.", "Another structure of this formula, one from the Materials Project in space group C2/m, lies 38 meV per atom below the crystal."]}, "run_times": {"this_property": ["r²SCAN single point with electric field gradients (22 atoms, 196 k-points): 7 s on 16 vCPUs (AMD EPYC)."]}}